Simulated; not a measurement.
{"formula": "AgInTiS3", "space_group": "Cmcm", "property": "Bader charges", "method": {"name": "r²SCAN, with Bader's analysis of the density", "program": "our DFT code", "known_error": "In our tests on over 100 crystals, our DFT code's and VASP's mean charges of an element differed by 0.01 e in the median, and by about 0.3 e at most, in perchlorates, where our DFT code's match a calculation with all the electrons."}, "notes": ["A Bader charge is not an oxidation state: in a salt it's usually smaller, and in an alloy it also counts how the atoms share the space.", "Our own script averages the atoms' charges, and gives any maximum of the density on a bond between two like atoms of a non-metal or metalloid to those atoms.", "The remaining notes are on the crystal's structure and ground state.", "r²SCAN puts Cu's and Ag's filled d levels too high, so such a compound's gap is typically 0.6 to 1.1 eV too narrow, and can close."], "structure": {"cell": {"a": 3.495, "b": 15.284, "c": 9.709}, "sites": [["Ag", "4c", 0, 0.3066, 0.25], ["In", "4c", 0, 0.6625, 0.25], ["Ti", "4a", 0, 0, 0], ["S", "4c", 0, 0.0356, 0.25], ["S", "8f", 0, 0.3915, 0.0318]], "relaxed_in": "r²SCAN", "starting_structure": "a calculated one from the Open Quantum Materials Database"}, "values": {"mean_charges_e": {"Ag": 0.22, "In": 0.9, "Ti": 1.87, "S": -1.0}, "mean_basin_volumes_Å3": {"Ag": 23.7, "In": 20.8, "Ti": 9.1, "S": 25.3}}, "ground_state": {"method": "r²SCAN", "program": "our DFT code", "energy_above_hull_meV_per_atom": 97, "magnetic_order": "none"}, "run_times": {"this_property": ["Our DFT code, r²SCAN single point with Bader charges (12 atoms, 432 k-points): 15 s on 16 vCPUs (AMD EPYC)."]}}